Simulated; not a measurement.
{"formula": "Ca3Ga4O9", "space_group": "Cmm2", "property": "elastic stiffness", "method": {"name": "r²SCAN, from the stresses under strains of about 1% with the atoms relaxed, at 0 K", "program": "dft", "known_error": "In our tests of r²SCAN on semiconductors and insulators without moments, the bulk modulus was typically 6% from the measured one (167 crystals), and the shear modulus 4%, mostly too high (57)."}, "notes": ["The constants are the independent ones, in Voigt's notation, with x along a and y in the plane of a and b.", "The first three moduli are a polycrystal's, as Hill's means of Reuss's and Voigt's bounds, and they give the sound speeds and the Debye temperature. The hydrostatic bulk modulus is a single crystal's, in the limit of zero pressure. The minimum conductivity is Cahill's estimate of what vibrations alone would carry in the same solid fully disordered, at high temperature, and isn't the crystal's.", "An elastically stable crystal can still have unstable vibrations.", "The remaining notes are on the crystal's structure and ground state.", "The gap in r²SCAN is typically 20 to 30% too narrow, by our tests."], "values": {"bulk_modulus_GPa": 104, "shear_modulus_GPa": 43.8, "young_modulus_GPa": 115, "poisson_ratio": 0.31, "elastically_stable": true, "elastic_constants_GPa": {"C11": 191, "C12": 77.1, "C13": 61.5, "C22": 163, "C23": 60.0, "C33": 184, "C44": 38.9, "C55": 31.7, "C66": 41.9}, "density_g_per_cm3": 4.24, "hydrostatic_bulk_modulus_GPa": 103, "bulk_modulus_bounds_GPa": [103, 104], "shear_modulus_bounds_GPa": [42.6, 45.1], "universal_anisotropy_index": 0.3, "bulk_over_shear_modulus": 2.36, "young_moduli_along_x_y_z_GPa": [147, 124, 155], "linear_compressibilities_along_x_y_z_per_TPa": [2.7, 3.64, 3.34], "longitudinal_sound_speed_km_per_s": 6.19, "transverse_sound_speed_km_per_s": 3.22, "mean_sound_speed_km_per_s": 3.6, "debye_temperature_K": 452, "minimum_lattice_thermal_conductivity_W_per_m_K": 1.3}, "structure": {"cell": {"a": 14.346, "b": 16.776, "c": 5.309}, "sites": [["Ca", "2a", 0, 0, 0], ["Ca", "4d", 0.2401, 0, 0.0519], ["Ca", "4e", 0, 0.4022, 0.0957], ["Ca", "8f", 0.1295, 0.2097, 0.0381], ["Ga", "4d", 0.3878, 0, 0.6121], ["Ga", "4e", 0, 0.2624, 0.532], ["Ga", "8f", 0.1088, 0.0941, 0.5148], ["Ga", "8f", 0.2005, 0.3346, 0.5649], ["O", "2b", 0, 0.5, 0.7802], ["O", "4c", 0.25, 0.25, 0.761], ["O", "4d", 0.1021, 0, 0.343], ["O", "4d", 0.3914, 0, 0.2728], ["O", "4e", 0, 0.1543, 0.4038], ["O", "4e", 0, 0.2718, 0.869], ["O", "8f", 0.1006, 0.3048, 0.3645], ["O", "8f", 0.1133, 0.0899, 0.8505], ["O", "8f", 0.1697, 0.4149, 0.7782], ["O", "8f", 0.207, 0.1393, 0.3412]], "relaxed_in": "r²SCAN", "starting_structure": "a measured one from the Crystallography Open Database"}, "ground_state": {"method": "r²SCAN", "program": "dft", "energy_above_hull_meV_per_atom": 0, "magnetic_order": "none"}, "run_times": {"this_property": ["r²SCAN relaxation in a fixed cell for the elastic constants, 4 runs (48 atoms, 40 k-points, 5 steps): 5 to 6 s each on one H100 GPU, summing to 22 s.", "r²SCAN relaxation in a fixed cell for the elastic constants (48 atoms, 40 k-points, 5 steps): 2.0 min on 16 vCPUs (Intel Xeon).", "r²SCAN relaxation in a fixed cell for the elastic constants, 2 runs (48 atoms, 40 k-points): 75 s (2 steps) and 2.9 min (5 steps) on 4 vCPUs (AMD EPYC 9R45).", "Together these used 49 vCPU-minutes and 22 s of an H100."]}}